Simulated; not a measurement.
{"formula": "Na3CePu3S8", "space_group": "R-3m", "property": "refractive index and optical absorption", "method": {"name": "r²SCAN+rVV10 by independent particles, moved to HSE06's gap, without excitons, local fields, phonons or spin–orbit coupling", "program": "dft", "known_error": "We have no test on magnets, and in our tests on 54 other crystals with direct gaps over 1.2 eV, it missed the refractive index measured below the gap by 3% on average."}, "notes": ["Spin–orbit coupling, which is left out, splits a partly filled f shell, and may change the gap and this spectrum markedly.", "The onsets share the error of HSE06's gap. We have no test on such magnets, and in our tests on four magnetic dioxides of actinides HSE06 missed the measured gap by 0.3 eV on average.", "Coordinates of k are in the reciprocal axes of the conventional cell.", "The remaining notes are on the crystal's structure and ground state.", "r²SCAN leaves the 4f electron of trivalent Ce at the Fermi level, which can make an insulator a metal. A partly filled 4f shell has several states in r²SCAN, and a calculation can end in one that is up to 0.1 eV per atom above the lowest.", "A partly filled 5f shell has several states in r²SCAN, and a calculation can end in one that is up to 0.1 eV per atom above the lowest, with another gap and another ranking of the magnetic orders.", "r²SCAN puts the filled 5f levels of plutonium too high and the empty ones too low, so the real gap may be much wider than r²SCAN's.", "r²SCAN+rVV10 can choose the wrong magnetic order, or give one to a crystal that really has none."], "caution": "Some of these results are doubtful; see the notes after them.", "values": {"refractive_index_at_long_wavelengths": 2.54, "electronic_permittivity": 6.46, "refractive_index_at_589_nm": 2.83, "refractive_index_at_589_nm_by_polarisation": {"across c": 3.08, "along c": 2.27}, "birefringence_at_long_wavelengths": 0.545, "birefringence_at_589_nm": 0.814, "abbe_number": null, "onset_of_direct_absorption_at_1_per_μm_eV": 1.38, "onset_above_band_gap_eV": 0.06, "onset_of_direct_absorption_at_10_per_μm_eV": 1.53, "direct_absorption_at_589_nm_per_μm": 8.4, "efficiency_of_an_ideal_solar_cell_0.5_μm_thick_by_direct_absorption_percent": 31.4}, "structure": {"cell": {"a": 8.148, "c": 19.433}, "sites": [["Na", "9d", 0.5, 0, 0.5], ["Ce", "3a", 0, 0, 0], ["Pu", "9e", 0.5, 0, 0], ["S", "6c", 0, 0, 0.2559], ["S", "18h", 0.1696, 0.8304, 0.5911]], "relaxed_in": "r²SCAN+rVV10", "starting_structure": "a calculated one from the Alexandria database"}, "ground_state": {"method": "r²SCAN+rVV10", "program": "dft", "energy_above_hull_meV_per_atom": 34, "magnetic_order": "ferromagnetic", "kind_of_order_is_decided_in_this_method": false}, "notes_on_the_results": {"notes": ["Every transition is moved up by 1.09 eV, which makes the least direct gap 1.38 eV, as in HSE06. The band gap in HSE06 is 1.32 eV, and without phonons nothing is absorbed between the two.", "The transition across r²SCAN+rVV10's least direct gap, at the zone-boundary point k = (0, 0, 1.5), is forbidden or nearly so: its Kane energy 2|p|²/m is under 0.01 eV. No transition at that point up to 3.0 eV higher has a mean Kane energy of 1 eV.", "Some polarisation reaches 1 per μm at 1.38 eV, and at 1.61 eV all of them do, a spread of 0.22 eV. By axis, it is first reached at 1.38 eV across c and 1.61 eV along c.", "Up to 8 eV, the mean ε₂, smoothed by 0.1 eV, has peaks of 3.9 at 1.6 eV, 4.7 at 2.5 eV, 3.6 at 3.8 eV and 4.9 at 5.6 eV.", "Light of 589 nm lies above the direct gap, so the index there is the real part of a complex one, which we haven't tested and which can change fast with the wavelength. The mean index doesn't rise from 656 nm to 486, where it is 2.53 and 2.42, so it has no Abbe number.", "Sunlight (AM1.5G) offers 35.5 mA/cm² above the band gap of 1.32 eV, of which a film 500 nm thick on a mirror, with no reflection at its front, absorbs 33.4 by direct transitions. With only the radiative loss of a perfect absorber with that gap, a film's efficiency would be 31.4%. That is as uncertain as the absorption near the edge.", "The shift exceeds the gap that it corrects, so the strength of the absorption near the edge is uncertain. Where that absorption is strong, the index is uncertain too, even at long wavelengths. In a magnet one shift for all transitions is crude, and those within an ion's own shell, which colour many such crystals, are missing. With Pu, spin–orbit coupling could lower the edge by anything from almost nothing to about 1.2 eV, and no value from this spectrum is corrected for that. If p, d or f levels of Pu form a band edge, spin–orbit coupling mixes them, which can brighten a weak or forbidden transition, though not one that parity forbids, and can shrink the spread between polarisations. r²SCAN+rVV10 misplaces the f levels of Ce and Pu, so the transitions from or to them are unreliable.", "The remaining notes are on the crystal's structure and ground state.", "The ground state's moments on plutonium are the spins alone, without the orbital moments that spin–orbit coupling brings. The real moments on plutonium, and their order, may be quite different, or they may vanish.", "The magnetic order is undecided, since the lowest states are too close to rank with confidence."]}, "run_times": {"this_property": ["HSE06 single point with band energies, with its SCF unconverged, 2 runs (15 atoms, 3×3×3 k-mesh, bands at 3 k-points, spin-polarised): 62 to 74 s each on 16 vCPUs.", "PBEsol+U single point, 2 runs (15 atoms, 9 k-points, spin-polarised): 21 s to 2.1 min each on 4 vCPUs (Intel Xeon).", "PBEsol+U search for the lowest filling of the orbitals (15 atoms, 9 k-points, spin-polarised, light settings): 2.8 min on 4 vCPUs (Intel Xeon).", "HSE06 single point with band energies (15 atoms, 3×3×3 k-mesh, bands at 3 k-points, spin-polarised): 18 min on 16 vCPUs (AMD EPYC).", "r²SCAN+rVV10 single point with independent-particle optics, 2 runs (15 atoms, 128 k-points, spin-polarised): 72 s (1 k-point for the optics, 68 empty bands) and 19 min (117 empty bands, k·p interpolation between the k-points) on 16 vCPUs (Intel Xeon).", "Together these used 11 vCPU-hours."]}}